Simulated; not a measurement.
{"formula": "Li2Co(SO4)2", "space_group": "P2_1/c", "property": "orbital make-up of the electronic states", "method": {"name": "r²SCAN+U (U = 2.3 eV on Co), with Löwdin's projections of the states", "program": "our DFT code", "known_error": "In our tests on eleven compounds of Cr to Ni, VASP's U, which acts on other orbitals than our DFT code's, gave the d states 1 to 9 points more of the valence edge, in one made the lowest empty state another band's, and moved the d states' centre up by up to 0.4 eV and the anion's p down by up to 0.6 in the five where those were compared, while another choice of orbitals often changes a share by 10 to 60% of itself."}, "notes": ["Our DFT code projects the states on free atoms' orbitals, made orthogonal by Löwdin's method, and our own script averages over energy, so counts and shares are approximate.", "A shell's centre is the mean energy of the middle 80% of its filled states, over all its element's atoms, and its marks are the means around their 10% and 90% points. Its count includes its share of the bonds, so a formally empty shell has one too.", "What a shell has below the lowest energy that is counted, as in the 2s bands of N, O and F, is left out, so its count can be short.", "Energies are from the valence-band top, and states are counted down to −12 eV. A shell may have gaps between its marks, so its centre is a mean and needn't be a level. Weight in a distant band can pull a mark far out, and the centre too.", "The U lowers the filled states of the shell that it acts on and raises the empty ones, so these figures depend on its size.", "The shares of the highest filled and the lowest empty state are means over any states that are degenerate with them. Those within 0.3 eV can differ, since a flatter band nearby can outweigh that state.", "The rest of the states lies in shells that aren't named, such as most elements' outer s, or in no orbital, as between the atoms. Most metals' empty p shells aren't projected on, so their neighbours' counts and shares take in part of that weight.", "The remaining notes are on the crystal's structure and ground state.", "In our tests on oxides, the gap in r²SCAN with a U missed measured ones by 0.5 eV on average, and was about as often too wide as too narrow.", "r²SCAN+U can choose the wrong magnetic order, or give one to a crystal that really has none."], "caution": "The crystal's structure or ground state is in some doubt; see the notes after the results.", "values": {"filled_shells": {"Co 3d": {"electrons_per_atom": 7.2, "centre_eV": -2.3, "lower_mark_eV": -5.0, "upper_mark_eV": -0.2}, "S 3p": {"electrons_per_atom": 1.2, "centre_eV": -6.69, "lower_mark_eV": -7.4, "upper_mark_eV": -3.9}, "O 2p": {"electrons_per_atom": 5.0, "centre_eV": -3.42, "lower_mark_eV": -7.4, "upper_mark_eV": -0.9}}, "shares_within_0.3_eV_of_the_valence_band_top_percent": {"Co 3d": 62, "O 2p": 36, "the rest": 1}, "shares_within_0.3_eV_of_the_conduction_band_bottom_percent": {"Co 3d": 96, "O 2p": 3, "S 3p": 1, "the rest": 1}, "shares_of_the_highest_filled_state_percent": {"Co 3d": 53, "O 2p": 46, "the rest": 1}, "shares_of_the_lowest_empty_state_percent": {"Co 3d": 96, "O 2p": 2, "S 3p": 1, "the rest": 1}}, "structure": {"cell": {"a": 4.969, "b": 8.075, "c": 8.767, "beta": 121.43}, "sites": [["Li", "4e", 0.0057, 0.1342, 0.6008], ["Co", "2a", 0, 0, 0], ["S", "4e", 0.3377, 0.6966, 0.3022], ["O", "4e", 0.184, 0.5809, 0.1523], ["O", "4e", 0.2035, 0.6339, 0.7463], ["O", "4e", 0.2866, 0.6486, 0.4484], ["O", "4e", 0.318, 0.1997, 0.1267]], "relaxed_in": "r²SCAN+U (U = 2.3 eV on Co)", "starting_structure": "a calculated one from the Materials Project"}, "ground_state": {"method": "r²SCAN+U", "program": "our DFT code", "energy_above_hull_meV_per_atom": 0, "magnetic_order": "antiferromagnetic"}, "notes_on_the_results": {"notes": ["The remaining notes are on the crystal's structure and ground state.", "The electrons with a U may settle in several states, and this is the lowest that a search found in this cell."]}, "run_times": {"this_property": ["Our DFT code, r²SCAN+U single point with density of states (26 atoms, 60 k-points, 616-point k-mesh for the density of states, spin-polarised): 2.5 min on 16 vCPUs (AMD EPYC)."]}}